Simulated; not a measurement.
{"formula": "Y(SeO3)F", "space_group": "P2_1/m", "property": "point defect", "of": {"defect": "O on F's site"}, "method": {"name": "HSE06 supercell at one k-point, with the atoms held where r²SCAN left them after a search in PBEsol, and corrected for its size", "program": "VASP 6.6.1, with our DFT code for the band gap and the permittivities, and pydefect 0.10.1 for the correction", "known_error": "This sort of defect wasn't checked systematically, but donors' levels deeper than 0.1 eV were 0.3 eV from measured ones on average, and anion vacancies' 0.5 eV."}, "notes": ["Only the nearest neighbours are listed, so longer bonds may be left out.", "The remaining notes are on the crystal's structure and ground state.", "A real form can lie above another if it is made at high pressure or temperature. DFT can also misrank two forms, as r²SCAN puts rutile above anatase, and hcp Co above bcc.", "The gap in r²SCAN is typically 20 to 30% too narrow, by our tests."], "caution": "Some of these results are doubtful; see the notes after them.", "values": {"host_band_gap_eV": 5.5, "stable_charges": [1, 0, -1], "transition_levels": [{"charges": "+1/0", "above_valence_band_eV": 0.6, "below_conduction_band_eV": 4.9}, {"charges": "0/-1", "above_valence_band_eV": 1.67, "below_conduction_band_eV": 3.83}]}, "structure": {"cell": {"a": 4.387, "b": 7.013, "c": 6.562, "beta": 95.62}, "sites": [["Y", "2e", 0.0397, 0.25, 0.1326], ["Se", "2e", 0.8175, 0.25, 0.6486], ["O", "2e", 0.0777, 0.25, 0.4796], ["O", "4f", 0.0564, 0.574, 0.1806], ["F", "2e", 0.5392, 0.25, 0.1412]], "relaxed_in": "r²SCAN", "starting_structure": "a calculated one from the Materials Project"}, "ground_state": {"method": "r²SCAN", "program": "our DFT code", "energy_above_hull_meV_per_atom": 11, "magnetic_order": "none"}, "notes_on_the_results": {"notes": ["Charges from +3 to −1 were calculated, in a supercell of 48 atoms whose images lie 9.6 Å apart. There, at one mean-value k-point, away from Γ, VASP relaxed about 30 defect structures with PBEsol, and then, with r²SCAN, the best at each charge that the defect held. A relaxation stops, often at its first step in the second functional, once it is predicted to gain under 4 meV more in the first or 8 meV in the second, and that gain is counted. One that runs out of steps may have up to 50 meV left. The size correction (after Kumagai and Oba) uses a static permittivity of 4.9 to 10.1 by axis.", "VASP then ran HSE06 on four of the defect's structures and on the perfect cell, with the atoms held. Those are the states that were stable in r²SCAN or might become so, and the hybrid hasn't tested any other charge. The valence-band top is the perfect cell's highest level, moved by r²SCAN's step from its k-point to the true top, and the gap of 5.5 eV is HSE06's by our DFT code.", "As the Fermi level rises through the gap, the defect's charge goes from +1 to 0, then −1. (+1/0) lies 0.60 eV above the valence-band top and 4.90 eV below the conduction-band bottom. (0/−1) lies 1.67 eV above the valence-band top and 3.83 eV below the conduction-band bottom.", "Counting from the valence-band top, the study from r²SCAN's energies, in the same gap, has (+1/0) at 0.52 eV; (0/−1) at 1.55 eV.", "At a charge of −1, it has 2 Y at 2.05 Å, where F had 2 Y at 2.19 Å. At a charge of 0, with one unpaired electron and 92% of the atoms' spin on one O, it has 2 Y at 2.27 Å, where F had 2 Y at 2.19 Å. At a charge of +1, it has 1 O at 1.46 Å and 2 Y at 2.29 to 2.36 Å, where F had 2 Y at 2.19 Å, and lies 0.7 Å off the site, and one O atom has moved 1.2 Å towards the defect's site.", "At a charge of +2, HSE06 leaves a force of 1.9 eV/Å, net of any in the perfect cell, on an atom of a localised state that misses being stable by 0.04 eV, so that state might gain up to some tenths of an eV by relaxing.", "Where this defect's charge is +2, an atom has left its site, or a carrier lies some way off, so the defect has no clear centre. The size correction's point charge is then put at whichever of several places, among the defect's parts, makes the correction largest. One point charge describes so extended a defect only roughly, so that energy and its levels are less sure.", "In the study in r²SCAN, the last hole at a charge of +1 is bound hardly more deeply, if at all, than one that traps itself in the perfect crystal, which gains 0.65 eV with its self-interaction avoided. So it may belong or pass to the host, and that charge may not be stable. HSE06 often makes so wide a gap too narrow, by a few tenths of an eV or, in the widest, by over 2 eV, so levels may lie further from one edge or both than is given, and one just inside the true gap may be missed.", "At positive charges the search also started with this O bonded to a neighbouring atom. Where that left a charge with several likely forms, r²SCAN relaxed each, and chose among them. A lower form that none of the starts leads to isn't ruled out.", "The remaining notes are on the crystal's structure and ground state.", "Another structure of this formula, one from the Materials Project in space group P2_1/c, lies 7 meV per atom below the crystal."]}, "run_times": {"this_property": ["Our DFT code, r²SCAN single point (12 atoms, 48 k-points): 6 s on 4 vCPUs (Intel Xeon 6975P-C).", "Our DFT code, HSE06 single point with band energies (12 atoms, 24 k-points, bands at 3 k-points): 42 s on 16 vCPUs (Intel Xeon).", "Our DFT code, r²SCAN single point with band energies (12 atoms, 84 k-points, bands at 4 k-points): 10 s on 4 vCPUs (Intel Xeon 6975P-C).", "Our DFT code, r²SCAN DFPT Γ-point phonons, permittivity and Born charges with their ground state (12 atoms, 48 k-points, further k-points of its own for the field's response): 40 s on 4 vCPUs (AMD EPYC 9R45).", "pydefect, finite-size charge corrections, 32 runs: 2 to 4 s each on 4 vCPUs, summing to 91 s.", "Its runs, timed or not, include those on the perfect crystal, and the semilocal search for the defect's structures."]}}